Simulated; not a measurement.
{"formula": "USe2Br2", "space_group": "C2/m", "property": "effective masses", "method": {"name": "r²SCAN+rVV10 without spin–orbit coupling or phonons, as the bare bands' conductivity masses, averaged over each edge's carriers at 300 K", "program": "The DFT code and BoltzTraP2 26.3.1"}, "notes": ["The layers lie in the ab plane.", "A carrier's mass is the harmonic mean over directions.", "The distance to the next band is the least at one k-point, among the states within 0.1 eV of the edge.", "The moments are held in their order, which a real crystal may have lost at 300 K. Another order, even of nearly the same energy, can halve or double a heavy mass.", "Values are capped at 50 mₑ. A heavier mass is only rough, and the interpolation's noise can make it far too light.", "In reality an actinide's 5f bands are much changed by spin–orbit coupling and by correlation, which are left out, so the figures for any edge that is made of them are only a rough guide.", "The remaining notes are on the crystal's structure and ground state.", "A partly filled 5f shell has several states in r²SCAN, and a calculation can end in one that is up to 0.1 eV per atom above the lowest, with another gap and another ranking of the magnetic orders.", "The ground state's moments on uranium are the spins alone, without the orbital moments that spin–orbit coupling brings. The real moments on uranium, and their order, may be quite different, or they may vanish.", "r²SCAN puts the filled 5f levels of uranium too high and the empty ones too low, so the real gap may be much wider than r²SCAN's, as it was by 1.5 to 2 eV in our tests of three dioxides.", "r²SCAN+rVV10 can choose the wrong magnetic order, or give one to a crystal that really has none."], "caution": "Some of these results are doubtful; see the notes after them.", "structure": {"cell": {"a": 7.074, "b": 13.21, "c": 7.099, "beta": 111.72}, "sites": [["U", "4g", 0, 0.1453, 0], ["Se", "4i", 0.1359, 0, 0.3333], ["Se", "4i", 0.3338, 0, 0.1334], ["Br", "8j", 0.2689, 0.295, 0.2516]], "relaxed_in": "r²SCAN+rVV10", "starting_structure": "a calculated one from the Alexandria database"}, "values": {"electron_mass_mₑ": 12, "electron_masses_by_direction_mₑ": {"at 11° from [101]": 5.1, "at 11° from [10−1]": 23, "along b": "over 50"}, "electron_mass_within_layers_mₑ": 15, "electron_density_of_states_mass_mₑ": 8.7, "effective_density_of_conduction_states_at_300_K_per_cm3": 6.5e+20, "distance_to_the_next_conduction_band_of_its_spin_eV": 0.0, "hole_mass_mₑ": "over 50", "hole_masses_by_direction_mₑ": {"at 3° from the normal to the bc plane": 47, "at 3° from c": "over 50", "along b": "over 50"}, "hole_mass_within_layers_mₑ": "over 50", "hole_density_of_states_mass_mₑ": 25, "effective_density_of_valence_states_at_300_K_per_cm3": 3.1e+21, "distance_to_the_next_valence_band_of_its_spin_eV": 0.0}, "ground_state": {"method": "r²SCAN+rVV10", "program": "dft", "energy_above_hull_meV_per_atom": 0, "magnetic_order": "antiferromagnetic"}, "notes_on_the_results": {"notes": ["Electrons: 5.10 mₑ at 11° from [101], 22.8 at 11° from [10−1] and 95 along b, with a harmonic mean of 12.0. Within the layers the mass runs from 8.34 mₑ along a to 95 along b, with a harmonic mean of 15.3, or 14.3 with the heavier counted as 50. Their density-of-states mass, with all bands and valleys, is 8.73 mₑ. At the edge's own wavevector, the next band of its spin lies 0.17 eV higher. Among the states within 0.1 eV of the edge, that vertical distance falls to zero.", "Holes: 46.6 mₑ at 3° from the normal to the bc plane, 66 at 3° from c and 210 along b, with a harmonic mean of 72. Within the layers the mass runs from 48.0 mₑ along a to 210 along b, with a harmonic mean of 78, or 49.0 with the heavier counted as 50. Their density-of-states mass, with all bands and valleys, is 24.9 mₑ. At the edge's own wavevector, the next band of its spin lies 0.05 eV lower. Among the states within 0.1 eV of the edge, that vertical distance falls to zero.", "The gap of these bands, 0.95 eV, is well under HSE06's, 2.21, so their edges may be other states than the real ones, or have other shapes.", "The magnetic cell is twice as large as the crystal's primitive cell. That folds the bands, so the next band can be the same one, brought from another wavevector."], "on_the_method": {"known_error": "We have no test on magnets or on bands as narrow as its electrons' and holes', whose masses depend strongly on the functional, and whose real carriers often hop as small polarons."}}, "run_times": {"this_property": ["r²SCAN+rVV10 single point with band energies, 5 runs (20 atoms, 80 k-points, spin-polarised): from 40 s (bands at 16 k-points) to 3.6 min (bands at 320 k-points) on 16 vCPUs (Intel Xeon), summing to 10 min.", "BoltzTraP2, band interpolation and Boltzmann transport (20 atoms, 22 bands, 237 irreducible k-points): 6 s on 4 vCPUs (Intel Xeon).", "Together these used 2.7 vCPU-hours."]}}